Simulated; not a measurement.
{"formula": "CaAu2F12", "space_group": "P-4m2", "property": "dielectric response", "method": {"name": "r²SCAN perturbation theory for the field, and r²SCAN+rVV10 finite displacements for the vibrations, at 0 K", "program": "dft", "known_error": "In our tests against measurements, in r²SCAN, electronic permittivities under 5, in transition metals' compounds, were typically 10% off (4 crystals)."}, "notes": ["The indices and the reflectance, at normal incidence, hold well below the gap and above the vibrations, and the polarisability is by Clausius and Mossotti's relation. A single permittivity is a mean over directions, and the single index and the reflectance follow from the mean electronic permittivity. The principal indices are listed lowest first, and the birefringence is their spread.", "Tensors have x along a and y in the plane of a and b, and a Born tensor is that of the atom at its site's listed position, with a row for each direction of the field. An element's sites are numbered in the structure's order.", "The listed frequencies are harmonic, at Γ and transverse, with each degenerate set given once, and a negative one is imaginary. Stability away from Γ wasn't calculated.", "The values leave out spin–orbit coupling.", "The remaining notes are on the crystal's structure and ground state.", "A real form can lie above another if it is made at high pressure or temperature. DFT can also misrank two forms, as r²SCAN puts rutile above anatase, and hcp Co above bcc.", "In our tests on compounds of Rh, Ir, Pd, Pt or Au with oxygen or a halogen, the gap in r²SCAN+rVV10 was typically 30 to 50% narrower than HSE06's, which may itself be too wide."], "structure": {"cell": {"a": 6.015, "c": 6.465}, "sites": [["Ca", "1a", 0, 0, 0], ["Au", "2g", 0, 0.5, 0.2391], ["F", "2g", 0, 0.5, 0.5316], ["F", "2g", 0, 0.5, 0.9435], ["F", "8l", 0.2066, 0.2579, 0.2282]], "relaxed_in": "r²SCAN+rVV10", "starting_structure": "a calculated one from the Materials Project"}, "values": {"static_permittivity": null, "electronic_permittivity": 2.55, "ionic_permittivity": null, "refractive_index": 1.6, "principal_refractive_indices": [1.594, 1.599, 1.599], "birefringence": 0.005, "reflectance_below_the_gap": 0.053, "electronic_polarisability_Å3_per_formula_unit": 19.0, "static_permittivity_tensor": null, "electronic_permittivity_tensor": [[2.56, 0, 0], [0, 2.56, 0], [0, 0, 2.54]], "born_charges_e": [{"site": "Ca", "mean": 2.38, "tensor": [[2.53, 0, 0], [0, 2.53, 0], [0, 0, 2.07]]}, {"site": "Au", "mean": 2.75, "tensor": [[2.23, 0, 0], [0, 3.25, 0], [0, 0, 2.77]]}, {"site": "F1", "mean": -0.61, "tensor": [[-0.26, 0, 0], [0, -0.28, 0], [0, 0, -1.28]]}, {"site": "F2", "mean": -0.81, "tensor": [[-0.4, 0, 0], [0, -0.64, 0], [0, 0, -1.38]]}, {"site": "F3", "mean": -0.63, "tensor": [[-0.53, 0.45, 0.04], [0.33, -1.08, -0.22], [-0.06, -0.08, -0.29]]}], "infrared_active_frequencies_cm-1": [-47, 76, 98, 149, 169, 181, 217, 236, 253, 254, 267, 288, 324, 591, 612, 630, 641, 657], "permittivity_that_each_adds": null, "other_optical_frequencies_cm-1": [69, 78, 89, 236, 255, 264, 304, 586, 586, 590, 611, 656], "highest_polar_longitudinal_frequency_cm-1": 685}, "ground_state": {"method": "r²SCAN+rVV10", "program": "dft", "energy_above_hull_meV_per_atom": 34, "magnetic_order": "none"}, "notes_on_the_results": {"notes": ["The static permittivity is too unsure to count as a result. A vibration at Γ is imaginary, at 47i cm⁻¹, so in r²SCAN+rVV10 the crystal would distort, unless zero-point motion or heat holds it. The ions' response holds only at a minimum. Moving the atoms along the vibration at 47i cm⁻¹ would lower the space group to Pm or C2, or further, depending on how its components are combined. From the electrons and the real vibrations alone, the static permittivity would be 4.63 in the plane of a and b and 3.47 along c, with a mean of 4.25.", "The lowest optical vibration's kinetic energy is 79% F and 14% Ca, and the highest one's 83% F and 17% Au.", "By site, the lowest vibration's kinetic energy is 31% F3, 25% F1, 24% F2 and 14% Ca.", "The remaining notes are on the crystal's structure and ground state.", "The crystal lies 34 meV per atom above another structure of this formula, one built by analogy in space group C2."]}, "run_times": {"this_property": ["r²SCAN+rVV10 finite-difference Γ-point phonons with their ground state (15 atoms, 5×5×5 k-mesh): 1.8 min on 16 vCPUs (AMD EPYC).", "r²SCAN DFPT permittivity and Born charges with their ground state (15 atoms, 5×5×5 k-mesh, further k-points of its own for the field's response): 20 s on 16 vCPUs (AMD EPYC).", "Together these used 34 vCPU-minutes."]}}